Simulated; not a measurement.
{"title": "On Cu(111) with an adatom, one Cu atom takes 1 Cl and then 1 NH₃", "sort": "ligands on a metal's adatom", "process": "A model of a step in thermal atomic layer etching. Materials and reagents are varied systematically, so this pair needn't be a known or workable etch.", "surface": "Cu(111) with an adatom. The reacting atom is the added Cu. It starts with 3 Cu as neighbours.", "notation": "Each energy is that of its equation's right side less the left, so it's negative where energy is released. What isn't in square brackets is a gas.", "series": [{"series": "On a face-centred cubic metal's (111) face with an adatom, a metal atom takes 1 Cl and then 1 NH₃", "what_changes": "the metal", "here": "Cu"}, {"series": "On Cu(111) with an adatom, one Cu atom takes 1 Cl and then 1 of a neutral base", "what_changes": "the ligand", "here": "NH₃"}], "method": {"slab": "The slab was cut from the crystal at r²SCAN+rVV10's lattice, with 3 atomic layers, of which the lowest is held at the bulk's places. One further atom sits where the crystal would go on. For this record DFT relaxed all but the 25 held atoms of the slab's 76 (Cu₇₆), in a periodic cell of 12.59 by 12.59 Å at 60° (1.37 nm²) that is 25 Å high.", "dft": "Plane-wave PAW DFT in our DFT code, with a cutoff of 570 eV (around which the plane waves fade out), a 3×3 mesh of k-points centred on Γ, Gaussian smearing of 0.1 eV and a dipole correction. Each gas is one molecule in a box, at the same cutoff. Structures were converged on r²SCAN+rVV10's own forces, to 0.03 eV/Å unless a doubt says otherwise, by our optimiser, in which a learned potential only chooses the next point. Each energy is then a single point with a search for lower electronic states, magnetic ones included. The values in rev-vdW-DF2 and RPBE are such single points on r²SCAN+rVV10's structures, and not those methods' own minima or saddles. RPBE has no dispersion term, so can put a state that dispersion binds, as it does a large adsorbed molecule, far too high.", "search": "Each changed surface was searched with the potential PET-MAD-S 1.6, learned from r²SCAN without spin, with D3(BJ) added, in 144 relaxations from random starts, short hot dynamics and ligands placed anew. The lowest forms were then annealed and ranked again by a second learned potential, for further starts. Only forms in which every ligand is whole and bonded to the reacting atom, and no other metal atom has moved by over 1.6 Å, were counted. Each ligand also had to be no more than 0.3 Å further from the adatom than from the terrace. Molecules' shapes and spins were searched with the learned potential OrbMol-v2. DFT relaxed the lowest one or few of each, and its own lowest is given. A lower form may exist.", "crystal": "The bulk crystal is Cu in the space group Fm-3m, relaxed in r²SCAN+rVV10, with a 22×22×22 mesh of k-points."}, "known_errors": ["This sort of step hasn't been checked against measurements on surfaces.", "A search with twice the effort and another seed led DFT to a form of one of the changed surfaces over 0.1 eV lower in 11 of 46 repeated cases (by up to 1.33 eV). Those repeats were made without any deeper search. On halides, slabs with 1.5 to 2.1 times the atoms changed 12 cases' energies by 0.076 eV on average (2.1% of their mean size), and by at most 0.22. VASP, on the same structures and where it found the same total moments, changed 26 cases' energies by 0.035 eV on average (1.3% of their mean size), and by at most 0.18. A finer k-mesh changed 24 cases' energies by 0.007 eV on average (0.2% of their mean size), and by at most 0.08.", "Molecules and crystals passed our check of the changes between like cases, against measured or tabulated enthalpies, which include the vibrations that these energies lack. r²SCAN+rVV10's mean errors, with their shares of the enthalpies' mean size, were 0.17 eV (5%) for 19 sublimations of halides, 0.10 eV (9%) for 13 gaseous dimers and adducts, 0.31 eV (33%) for 9 gas reactions that each exchange two to four F for Cl (half of it from InF₃ alone) and 0.33 eV (35%) for 4 reactions that form gaseous acetylacetonates. In the first two groups its values mostly lie above the enthalpies. On r²SCAN+rVV10's structures the four shares were 4, 8, 50 and 52% in HSE06-D3(BJ); 11, 10, 39 and 46% in rev-vdW-DF2; 43, 42, 41 and 53% in RPBE; 4, 5, 35 and 24% in ωB97M-V.", "Energies are electronic ones, extrapolated to no smearing, with no zero-point, thermal or entropy terms and no spin–orbit coupling. They hold for this slab and coverage, and the slab's size wasn't varied for this case.", "These are differences between minima. No barrier was calculated, nor any decomposition of the ligands, and each gas is the one written molecule, though some would condense or form larger ones."], "values": [{"quantity": "energy to take up the last ligand", "definition": "[the surface with 1 Cl on its Cu atom] + NH₃ → [the surface with 1 Cl and 1 NH₃ on its Cu atom]", "eV": {"r²SCAN+rVV10": -1.21, "rev-vdW-DF2": -1.08, "RPBE": -0.73}, "agreement": "The 2 methods with dispersion agree on the sign, and span 0.13 eV, or 11% of r²SCAN+rVV10's value. RPBE, without dispersion, has the same sign as r²SCAN+rVV10."}, {"quantity": "energy for the atom to leave with its ligands", "definition": "[the surface with 1 Cl and 1 NH₃ on its Cu atom] → [the surface without its Cu atom] + CuCl(NH₃)", "eV": {"r²SCAN+rVV10": 2.0, "rev-vdW-DF2": 1.53, "RPBE": 0.64}, "agreement": "The 2 methods with dispersion agree on the sign, and span 0.47 eV, or 24% of r²SCAN+rVV10's value. RPBE, without dispersion, has the same sign as r²SCAN+rVV10."}, {"quantity": "energy of the whole removal from this site", "definition": "[the starting surface] + HCl + NH₃ → [the surface without its Cu atom] + CuCl(NH₃) + 0.5 H₂", "eV": {"r²SCAN+rVV10": -0.59, "rev-vdW-DF2": -0.66, "RPBE": -0.78}, "agreement": "The 2 methods with dispersion agree on the sign, and span 0.07 eV, or 12% of r²SCAN+rVV10's value. RPBE, without dispersion, has the same sign as r²SCAN+rVV10."}, {"quantity": "energy of the whole removal from the bulk crystal", "definition": "[one Cu atom's share of the bulk crystal] + HCl + NH₃ → CuCl(NH₃) + 0.5 H₂", "eV": {"r²SCAN+rVV10": 0.38, "rev-vdW-DF2": 0.16, "RPBE": -0.06}, "agreement": "The 2 methods with dispersion agree on the sign, and span 0.22 eV, or 58% of r²SCAN+rVV10's value. RPBE, without dispersion, has the opposite sign to r²SCAN+rVV10."}], "notes": ["In the search for the surface with 1 Cl and 1 NH₃ on its Cu atom, the learned potential met a form 0.19 eV below its own lowest, in which a ligand was no longer bonded to the reacting atom, and which DFT didn't calculate. That form was passed over, so the state may be metastable."], "states": {"about": "All of these are r²SCAN+rVV10's, unless a key names another method. An atom's number is its place in the cell, and a bonded neighbour is any atom within about 1.3 times the sum of the covalent radii. Where a molecule has no bound empty level, its LUMO is a state of its box. A d band's centre is taken from 10 eV below the Fermi level to 5 eV above. The dipole is the whole cell's, and is positive where its positive end is on top. Numbers differ from state to state. Positions are those of the reacting atom, its ligands and their bonded neighbours, or of the atoms around a vacancy, with the vacuum along +z.", "each": [{"state": "the starting surface", "formula": "Cu₇₆", "bonded_neighbours_Å": {"Cu76": "Cu64 2.35, Cu68 2.35, Cu63 2.36"}, "bonds_that_tie_it_to_the_surface_Å": {"Cu76": [2.35, 2.35, 2.36]}, "bader_charges_e": {"Cu76": 0.03}, "work_function_eV": 4.63, "d_band_centres_from_the_fermi_level_eV": {"Cu76": -1.97}, "dipole_e_Å": 0.21, "positions_Å": "Cu63 7.53 4.35 10.07; Cu64 10.09 4.35 10.07; Cu68 8.81 6.57 10.07; Cu76 8.82 5.09 11.90"}, {"state": "the surface with 1 Cl on its Cu atom", "formula": "Cu₇₆Cl", "other_starts_relaxed_by_dft_lie_higher_by_eV": [0.0, 0.0, 0.23], "bonded_neighbours_Å": {"Cu76": "Cl77 2.20, Cu68 2.34, Cu64 2.34, Cu63 2.44"}, "bonds_that_tie_it_to_the_surface_Å": {"Cu76": [2.34, 2.34, 2.44]}, "ligands'_bonds_to_metal_atoms_Å": ["Cl: Cl77–Cu69 2.38, Cl77–Cu76 2.20"], "rise_from_its_starting_place_Å": -0.04, "bader_charges_e": {"Cu76": 0.28, "Cl77": -0.56}, "work_function_eV": 4.91, "d_band_centres_from_the_fermi_level_eV": {"Cu76": -2.21}, "dipole_e_Å": -0.04}, {"state": "the surface with 1 Cl and 1 NH₃ on its Cu atom", "formula": "Cu₇₆NH₃Cl", "other_starts_relaxed_by_dft_lie_higher_by_eV": [0.02, 0.03], "bonded_neighbours_Å": {"Cu76": "N78 2.01, Cl77 2.27, Cu64 2.40, Cu68 2.41, Cu63 2.45"}, "bonds_that_tie_it_to_the_surface_Å": {"Cu76": [2.4, 2.41, 2.45]}, "ligands'_bonds_to_metal_atoms_Å": ["Cl: Cl77–Cu69 2.34, Cl77–Cu76 2.27", "NH₃: N78–Cu76 2.01"], "rise_from_its_starting_place_Å": 0.05, "bader_charges_e": {"Cu76": 0.41, "Cl77": -0.59, "N78": -1.09, "sum over the ligands": -0.47}, "work_function_eV": 4.03, "d_band_centres_from_the_fermi_level_eV": {"Cu76": -2.21}, "dipole_e_Å": 0.61, "positions_Å": "Cu63 7.54 4.35 10.08; Cu64 10.08 4.32 10.01; Cu68 8.78 6.57 10.02; Cu69 11.32 6.54 10.22; Cu76 8.93 5.13 11.95; Cl77 10.88 6.15 12.48; N78 7.77 4.51 13.48; H79 6.88 5.01 13.46; H80 8.17 4.62 14.40; H81 7.55 3.53 13.34"}, {"state": "NH₃", "formula": "NH₃", "bader_charges_e": {"N1": -1.05}}, {"state": "the surface without its Cu atom", "formula": "Cu₇₅", "work_function_eV": 4.79, "dipole_e_Å": 0.0}, {"state": "CuCl(NH₃)", "formula": "CuNH₃Cl", "bonded_neighbours_Å": {"Cu1": "N3 1.89, Cl2 2.04"}, "bader_charges_e": {"Cu1": 0.49, "Cl2": -0.64, "N3": -1.08}, "homo_lumo_gap_eV": {"r²SCAN+rVV10": 3.94}, "positions_Å": "Cu1 8.19 8.76 8.42; Cl2 8.21 10.53 9.43; N3 8.18 7.11 7.49; H4 8.75 6.41 7.96; H5 8.54 7.21 6.54; H6 7.24 6.73 7.41"}, {"state": "HCl", "formula": "HCl", "bonded_neighbours_Å": {"H1": "Cl2 1.28"}, "bader_charges_e": {"H1": 0.29, "Cl2": -0.29}}, {"state": "H₂", "formula": "H₂", "bonded_neighbours_Å": {"H1": "H2 0.74"}, "bader_charges_e": {"H1": 0.0, "H2": 0.0}}]}, "run_times": ["r²SCAN+rVV10 relaxation in our DFT code, with the learned potential PET-MAD choosing the steps, 9 runs (75 to 81 atoms): 190 to 1,149 s each on 16 vCPUs (AMD EPYC, Intel Xeon).", "r²SCAN+rVV10 single point in our DFT code, with a search for lower electronic states, 9 runs (75 to 81 atoms): 865 to 1,931 s each on 16 vCPUs (AMD EPYC, Intel Xeon).", "rev-vdW-DF2 single point in our DFT code, with a search for lower electronic states, 4 runs (75 to 81 atoms): 390 to 544 s each on 16 vCPUs (AMD EPYC, Intel Xeon).", "RPBE single point in our DFT code, with a search for lower electronic states, 4 runs (75 to 81 atoms): 317 to 794 s each on 16 vCPUs (AMD EPYC, Intel Xeon).", "search for low forms with the learned potential PET-MAD and D3(BJ), 3 runs (75 to 81 atoms): 956 to 1,524 s each on 16 vCPUs (AMD EPYC, Intel Xeon).", "anneals by molecular dynamics, and relaxations with a learned potential, and not DFT, 3 runs (75 to 81 atoms): 78 to 102 s each on one shared H100.", "search for a molecule's low forms with the learned potential OrbMol-v2, 4 runs (2 to 6 atoms): 9 to 32 s each on 8 vCPUs (AMD EPYC).", "r²SCAN+rVV10 relaxation of a molecule in our DFT code, with the learned potential OrbMol-v2 choosing the steps, 4 runs (2 to 6 atoms): 10 to 31 s each on 16 vCPUs (AMD EPYC).", "r²SCAN+rVV10 single point of a molecule in our DFT code, with a search for lower electronic states, 4 runs (2 to 6 atoms): 36 to 78 s each on 8 vCPUs (AMD EPYC).", "rev-vdW-DF2 single point of a molecule in our DFT code, with a search for lower electronic states, 4 runs (2 to 6 atoms): 16 to 46 s each on 8 vCPUs (AMD EPYC).", "RPBE single point of a molecule in our DFT code, with a search for lower electronic states, 4 runs (2 to 6 atoms): 8 to 26 s each on 8 vCPUs (AMD EPYC).", "r²SCAN+rVV10 single point of the bulk crystal in our DFT code, with a search for lower electronic states (1 atoms): 5 s on 16 vCPUs (AMD EPYC).", "rev-vdW-DF2 single point of the bulk crystal in our DFT code, with a search for lower electronic states (1 atoms): 6 s on 16 vCPUs (AMD EPYC).", "RPBE single point of the bulk crystal in our DFT code, with a search for lower electronic states (1 atoms): 5 s on 16 vCPUs (AMD EPYC)."]}